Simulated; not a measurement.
{"formula": "ZnS", "space_group": "P6_3mc", "property": "elastic stiffness", "method": {"name": "r²SCAN, from the stresses under strains of about 1% with the atoms relaxed, at 0 K", "program": "dft", "known_error": "In our tests of r²SCAN on semiconductors and insulators without moments, the bulk modulus was typically 6% from the measured one (167 crystals), and the shear modulus 4%, mostly too high (57)."}, "notes": ["The constants are the independent ones, in Voigt's notation, with x along a and y in the plane of a and b.", "The first three moduli are a polycrystal's, as Hill's means of Reuss's and Voigt's bounds, and they give the sound speeds and the Debye temperature. The hydrostatic bulk modulus is a single crystal's, in the limit of zero pressure. The minimum conductivity is Cahill's estimate of what vibrations alone would carry in the same solid fully disordered, at high temperature, and isn't the crystal's.", "An elastically stable crystal can still have unstable vibrations.", "The remaining notes are on the crystal's structure and ground state.", "The gap in r²SCAN is typically 20 to 30% too narrow, by our tests."], "structure": {"cell": {"a": 3.809, "c": 18.688}, "sites": [["Zn", "2a", 0, 0, 0], ["Zn", "2b", "1/3", "2/3", 0.1668], ["Zn", "2b", "1/3", "2/3", 0.8332], ["S", "2a", 0, 0, 0.1251], ["S", "2b", "1/3", "2/3", 0.2916], ["S", "2b", "1/3", "2/3", 0.9581]], "relaxed_in": "r²SCAN", "starting_structure": "a calculated one from the Materials Project"}, "values": {"bulk_modulus_GPa": 78.5, "shear_modulus_GPa": 35.7, "young_modulus_GPa": 92.9, "poisson_ratio": 0.3, "elastically_stable": true, "elastic_constants_GPa": {"C11": 129, "C12": 59.8, "C13": 45.1, "C33": 147, "C44": 30.6}, "density_g_per_cm3": 4.13, "hydrostatic_bulk_modulus_GPa": 78.5, "bulk_modulus_bounds_GPa": [78.5, 78.5], "shear_modulus_bounds_GPa": [35.0, 36.3], "universal_anisotropy_index": 0.17, "bulk_over_shear_modulus": 2.2, "young_moduli_along_x_y_z_GPa": [97.2, 97.2, 126], "linear_compressibilities_along_x_y_z_per_TPa": [4.3, 4.3, 4.15], "longitudinal_sound_speed_km_per_s": 5.52, "transverse_sound_speed_km_per_s": 2.94, "mean_sound_speed_km_per_s": 3.28, "debye_temperature_K": 363, "minimum_lattice_thermal_conductivity_W_per_m_K": 0.87}, "measured": ["Measured on ZnS (phase not stated): Debye temperature 336 K (from elastic constants extrapolated to 0 K).", "Measured on ZnS (zincblende, F-43m): Debye temperature 315 K.", "Measured on ZnS (phase not stated): Debye temperature 339 K.", "Measured on ZnS (phase not stated): Poisson's ratio 0.29 (FLIR grade).", "Measured on ZnS (F-43m): Poisson's ratio 0.32 (295 K, Voigt-Reuss-Hill average of measured elastic constants).", "Measured on ZnS (F-43m): Poisson's ratio 0.28 (Cleartran).", "Measured on ZnS (phase not stated): Young's modulus 76 GPa.", "Measured on ZnS (phase not stated): Young's modulus 74.5 GPa.", "Measured on ZnS (phase not stated): bulk modulus 77.6 GPa.", "Measured on ZnS (zincblende, F-43m): bulk modulus 77.6 GPa.", "Measured on ZnS (phase not stated): bulk modulus 77.1 GPa.", "Measured: density 4.099 g/cm³ (6H).", "Measured on ZnS (F-43m): longitudinal speed of sound 5.398 km/s (295 K, Voigt-Reuss-Hill average of measured elastic constants).", "Measured on ZnS (sphalerite, F-43m): longitudinal speed of sound 5.31 km/s.", "Measured on ZnS (sphalerite, F-43m): longitudinal speed of sound 5.38 km/s (isotropic polycrystalline average).", "Measured on ZnS (cubic, F-43m): shear modulus 33 GPa (polycrystal, 293 K).", "Measured on ZnS (cubic, F-43m): shear modulus 33 GPa (polycrystal, 293 K, isotropic average from single-crystal data).", "Measured on ZnS (sphalerite, F-43m): shear modulus 31.5 GPa (298 K).", "Measured on ZnS (F-43m): transverse speed of sound 2.776 km/s (295 K, Voigt-Reuss-Hill average of measured elastic constants).", "Measured on ZnS (sphalerite, F-43m): transverse speed of sound 2.56 km/s."], "ground_state": {"method": "r²SCAN", "program": "dft", "energy_above_hull_meV_per_atom": 0, "magnetic_order": "none"}, "run_times": {"this_property": ["r²SCAN relaxation in a fixed cell for the elastic constants, 3 runs (12 atoms, 128 k-points): from 24 s (3 steps) to 64 s (4 steps) on 4 vCPUs, summing to 1.9 min.", "r²SCAN relaxation in a fixed cell for the elastic constants, 2 runs (12 atoms, 128 k-points, 4 steps): 16 to 40 s each on 16 vCPUs.", "Together these used 22 vCPU-minutes."]}}